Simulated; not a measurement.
{"film": "amorphous In–Ga–Zn oxide (In:Ga:Zn = 2:1:3)", "defect": "one added H", "method": "Plane-wave PAW DFT in VASP 6.6.1, with the potentials In_d, Ga_d_GW, Zn, O and H, at 450 eV, in a periodic amorphous cell of about 72 metal atoms, made self-consistent at the one k-point (¼, ¼, ¼). Each run begins with a rough one in PBEsol, which in a charged cell gives a BRMIX warning, as it starts from neutral atoms. Every run is a single point at a structure that r²SCAN relaxed in our DFT code, in a cell that a learned potential had quenched. A defect's structure is a minimum from a search about one site. It needn't be the lowest there, nor its charge the stable one. The cell has one defect for about 100 O, and a uniform background cancels any charge. Its O are matched to the perfect film's by the least movement, which also names any vacant site, and a distance from the defect is from the nearest of that site and its H. r²SCAN and LAK are meta-GGAs, and HSE06 is a screened hybrid. A quadrupole coupling, as NMR sees it, is C_Q = eQV_zz/h, where V_zz is the largest principal value in size of the electric field gradient at the nucleus, with the atoms at rest and no spin. η is that tensor's asymmetry, from 0 to 1, and near 1 the sign of C_Q means little. Q is 2.85783 for ²H, −25.58 for ¹⁷O, 772 for ¹¹⁵In, 107 for ⁷¹Ga and 122 for ⁶⁷Zn, in mb (Pyykkö, Mol. Phys. 116, 1328, 2018), the last good to 8%. The cores are frozen, so their polarisation is left out. The atoms described are any H, any hydroxyl's O, the nearest metal to any H on metal and, where electrons are trapped, the nearby metal or pair of metals whose spheres gain most s electrons in r²SCAN. Beside an H, those must also match the metals that hold the electrons in our DFT code. If that leaves no O or no metal, the most changed one is added, which is that within 4 Å whose 1s level the defect moves most, up or down. In, Ga and Zn count as bonded to O within 2.65, 2.35 and 2.5 Å, and to H within 2.45, 2.2 and 2.25, and H to O within 1.3.", "film's_making": "The film is modelled by 7 cubic, periodic and stoichiometric cells of 162 atoms, with no surface and no hydrogen of their own. A learned potential cooled each from a melt, at 10 K/ps from 1,900 to 700 K, at no pressure. 3 more of this film's cells were dropped for beginning to crystallise. r²SCAN relaxed the cells to zero pressure, though a cube keeps a shear stress of about 1 GPa, and aged them: it put a vacancy (neutral, and +2) or a proton at each O, or a hydride beside each metal atom, relaxed, undid that and relaxed again, and kept any form that was over 0.04 eV lower with no O–O or metal–metal bond. A wider search can still find lower ones. A sputtered or ALD film isn't made so, and its structure may differ.", "known_errors": "Against PySCF's r²SCAN with all electrons in 11 small molecules, the gradients at In, Ga and Zn were on average 10 to 12% too small with the usual potentials, and 2 to 4% with semicore ones, which free the next s and p shells. With either they were about 4% too small at O, and 3% too large at H. In four cells of amorphous InGaZnO₄, semicore potentials raised In's by 10%, Ga's by 9% and Zn's by 4%. No value here is corrected for that. In five defects' cells with the usual potentials, a cutoff of 600 eV or four k-points moved an element's in r²SCAN by under 1% on average. No larger cell was tried, and no second code has repeated a film.", "lab_check": "Against seven measured couplings of Zn, Ga and O in crystalline oxides and hydroxides, r²SCAN's median miss was 20%, which misses our bar of 15%, LAK's 20% and HSE06's 18%. r²SCAN's were 20 to 26% too small at three Ga, 43% at the one Zn, and up to 17% too large at three O. With semicore potentials, which we tried afterwards, its median miss was 18%. We found none at In or H, or in a film.", "series": "Quadrupole couplings: added H atoms in amorphous In–Ga–Zn oxide (In:Ga:Zn = 2:1:3)", "cell": {"name": "cell 6, site 121", "atoms_with_no_defect": "In24 Ga12 Zn36 O90", "side_Å": 12.56, "film's_density_g/cm³": 6.06}, "charge": "−1", "hydrogen_is": "H on metal", "atoms_within_4_Å_of_the_defect_or_described_below,_by_their_numbers_in_this_cell,_xyz_in_Å": "H 162: 0.00 0.00 0.00; Zn 47: -1.41 0.19 -0.78; In 23: -0.43 -0.52 1.76; O 85: 1.94 -0.53 -0.99; O 89: -0.07 1.64 1.67; O 94: -1.13 -1.75 -1.19; Zn 69: 2.27 0.44 0.73; Zn 51: 0.80 -2.12 -0.97; O 72: -2.61 -0.08 0.89; O 151: 1.64 -0.71 2.16; O 121: 0.75 2.35 -1.51; Ga 27: 0.56 2.87 0.34; O 113: -2.11 1.44 -2.01; In 12: 1.84 0.81 -2.70; O 98: -1.03 -2.61 1.95; O 157: 2.38 2.35 1.04; O 99: 1.24 -3.39 0.46; O 152: -0.04 -0.20 -3.68; Zn 44: -0.91 -1.91 -3.16; O 86: -1.18 3.63 0.34; Zn 39: -3.65 -1.40 -0.10; O 135: -0.50 -0.54 3.88", "about_this_form": ["This form came from a search for H on metal, which usually isn't the lowest at this charge: in r²SCAN a hydroxyl beside a metal–metal bond is often lower."], "nuclei": [{"nucleus": "²H of atom 162", "is": "an H on metal", "neighbours_(and_how_many_O_each_metal_has)": "Zn at 1.62 Å (3 O), In at 1.89 Å (5 O); nearest O at 2.24 and 2.34 Å", "C_Q_MHz": {"r²SCAN": 0.05, "LAK": 0.051, "HSE06": 0.052}, "η": {"r²SCAN": 0.7, "LAK": 0.7, "HSE06": 0.69}}, {"nucleus": "¹⁷O of atom 89", "is": "the most changed O within 4 Å", "neighbours_(and_how_many_O_each_metal_has)": "Ga at 1.92 Å (5 O), In at 2.06 Å (5 O), In at 2.19 Å (5 O)", "from_the_defect_Å": 2.34, "in_the_perfect_film": "Zn at 1.94 Å (4 O), Ga at 2.01 Å (5 O), In at 2.11 Å (5 O), Zn at 2.14 Å (5 O)", "moved_from_there_Å": 1.28, "in_the_perfect_film_in_r²SCAN": {"C_Q_MHz": 3.99, "η": 0.92}, "C_Q_MHz": {"r²SCAN": 5.85, "LAK": 5.51, "HSE06": 6.08}, "η": {"r²SCAN": 0.37, "LAK": 0.4, "HSE06": 0.35}}, {"nucleus": "⁶⁷Zn of atom 47", "is": "the nearest metal to an H on metal", "neighbours": "O at 1.88, 2.00 and 2.08 Å; H at 1.62 Å; nearest metal In at 2.82 Å", "from_the_defect_Å": 1.62, "in_the_perfect_film": "O at 1.89, 1.94, 2.00 and 2.16 Å; nearest metal In at 2.83 Å", "moved_from_there_Å": 0.26, "in_the_perfect_film_in_r²SCAN": {"C_Q_MHz": 27.7, "η": 0.79}, "C_Q_MHz": {"r²SCAN": -27.7, "LAK": -28.1, "HSE06": -29.0}, "η": {"r²SCAN": 0.2, "LAK": 0.22, "HSE06": 0.2}}], "other_atoms_within_4_Å": {"columns": "the atom (and its neighbours), its distance from the defect in Å, C_Q in MHz in the perfect film in r²SCAN, the same here in r²SCAN, LAK and HSE06, and η here in r²SCAN", "rows": ["In 23 (5 O and 1 H, was 5 O) 1.89 196 -181 -183 -191 0.72", "O 85 (InGaZn2) 2.24 1.69 1.37 1.35 1.40 0.80", "O 94 (Zn4) 2.40 -2.91 -3.16 -3.07 -3.20 0.17", "Zn 69 (4 O, was 5 O) 2.42 9.8 20.7 21.0 21.0 0.48", "Zn 51 (4 O) 2.46 11.7 14.2 14.5 14.2 0.36", "O 72 (InGaZn2) 2.76 2.73 -3.18 -3.00 -3.32 0.65", "O 151 (InZn3) 2.80 -2.35 2.43 2.19 2.60 0.60", "O 121 (In2Ga) 2.89 5.47 5.85 5.53 6.09 0.50", "Ga 27 (5 O) 2.95 -12.5 17.5 17.6 17.9 0.17", "O 113 (InGaZn) 3.25 5.09 5.23 4.97 5.38 0.18", "In 12 (6 O) 3.37 208 169 168 178 0.90", "O 98 (In2GaZn, was In2GaZn2) 3.42 1.75 2.59 2.48 2.59 0.56", "O 157 (GaZn3) 3.50 -3.16 2.40 2.36 2.43 0.62", "O 99 (Ga2Zn) 3.64 5.30 5.32 4.94 5.57 0.41", "O 152 (InGaZn2) 3.69 -2.63 -3.16 -3.03 -3.26 0.96", "Zn 44 (4 O) 3.80 -20.5 -18.9 -19.2 -19.8 0.58", "O 86 (In2GaZn) 3.83 4.04 3.48 3.33 3.53 0.55", "Zn 39 (4 O) 3.91 -16.9 -13.3 -13.6 -14.0 0.59", "O 135 (In2Zn2) 3.95 0.81 -0.60 -0.56 -0.64 0.83"]}, "run_times": ["r²SCAN ground state, with core levels and field gradients, in VASP, 2 runs (162 to 163 atoms): 552 to 612 s each on 16 vCPUs (Intel Xeon).", "LAK ground state, with core levels and field gradients, in VASP (163 atoms): 628 s on 16 vCPUs (Intel Xeon).", "HSE06 ground state, with core levels and field gradients, in VASP (163 atoms): 2,223 s on 16 vCPUs (AMD EPYC)."]}